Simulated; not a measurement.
{"formula": "PtIrS4", "space_group": "C2/m", "property": "electric field gradients and quadrupole couplings", "method": {"name": "r²SCAN+rVV10", "program": "dft", "known_error": "These runs use's own PAW data, which differ from the ground state's."}, "notes": ["The gradients are for atoms at rest. Vzz is the tensor's principal value of largest size. A coupling is the size of eQVzz/h, for the isotope's tabulated quadrupole moment Q (Stone, IAEA, INDC(NDS)-0833, 2021). A site's number counts its element's sites in the structure's order.", "Spin–orbit coupling is left out, which can move the gradients at and beside Pt and Ir. In our tests it moved some heavy elements' by next to nothing, and Bi's in Bi₂Se₃ by over half."], "caution": "Some of these results are doubtful; see the notes after them.", "values": {"sites": {"Pt": {"Vzz_1e21_V_per_m2": null}, "Ir": {"Vzz_1e21_V_per_m2": 12.8, "asymmetry": 0.11, "Vzz_axis": "at 59° to its shortest bond (to S)", "isotope": "191Ir", "quadrupole_coupling_size_MHz": 254, "highest_NQR_line_MHz": 127}, "S1": {"Vzz_1e21_V_per_m2": 4.8, "asymmetry": 0.55, "isotope": "33S", "quadrupole_coupling_size_MHz": 8.06, "highest_NQR_line_MHz": 4.23}, "S2": {"Vzz_1e21_V_per_m2": -5.01, "asymmetry": 0.29, "isotope": "33S", "quadrupole_coupling_size_MHz": 8.4, "highest_NQR_line_MHz": 4.26}}}, "structure": {"cell": {"a": 11.392, "b": 3.543, "c": 6.159, "beta": 122.69}, "sites": [["Pt", "2a", 0, 0, 0], ["Ir", "2d", 0, 0.5, 0.5], ["S", "4i", 0.1254, 0, 0.7889], ["S", "4i", 0.3745, 0, 0.7043]], "relaxed_in": "r²SCAN+rVV10", "starting_structure": "a calculated one from the Alexandria database"}, "ground_state": {"method": "r²SCAN+rVV10", "program": "dft", "energy_above_hull_meV_per_atom": 64, "magnetic_order": "none"}, "notes_on_the_results": {"notes": ["In 10²¹ V/m², Vzz comes out as +9.2 (asymmetry 0.18) at Pt. That isn't given as a value, since it's what is left of large parts that cancel, on which our codes have disagreed.", "By Löwdin's projections in the DFT code, Ir's d orbitals hold 7.78 electrons, and dxy + dx²−y² − (dxz + dyz)/2 − dz² is 0.00, with z along the axis of Vzz. These counts move charge from anions to cations, so they compare only between sites with like neighbours, and to about 0.03 electron. A positive imbalance makes Vzz more positive, but uneven p orbitals, which aren't counted, often outweigh it.", "The gradient at Ir is less sure than the known error says.", "At S1 and S2, a coarser mesh of k-points may change the gradient by up to a quarter, or by 0.04 × 10²¹ V/m² where it is small."]}, "run_times": {"this_property": ["r²SCAN+rVV10 single point with electric field gradients (6 atoms, 4,563 k-points): 92 s on 4 vCPUs (Intel Xeon).", "r²SCAN+rVV10 single point with electric field gradients on a coarser k-mesh as a check (6 atoms, 1,728 k-points): 26 s on 4 vCPUs (Intel Xeon).", "r²SCAN+rVV10 single point (6 atoms, 864 k-points): 9 s on 16 vCPUs (AMD EPYC).", "Together these used 10 vCPU-minutes."]}}